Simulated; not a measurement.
{"formula": "Bi2Te2S", "space_group": "R-3m", "property": "point defect", "of": {"defect": "Te vacancy"}, "method": {"name": "DD-RSH-CAM supercell at one k-point, with the atoms held where r²SCAN+rVV10 left them after a search in PBEsol, and corrected for its size", "program": "VASP 6.6.1, with our DFT code for the band gap and the permittivities, and pydefect 0.10.1 for the correction", "known_error": "Seven anion vacancies' levels were 0.2 eV from measured ones on average."}, "notes": ["Charges from +2 to 0 were calculated, in a supercell of 50 atoms whose images lie 11.3 Å apart. There, at one mean-value k-point, away from Γ, VASP relaxed seven defect structures with PBEsol, and then, with r²SCAN+rVV10, the best at each charge that the defect held. A relaxation stops, often at its first step in the second functional, once it is predicted to gain under 4 meV more in the first or 8 meV in the second, and that gain is counted. One that runs out of steps may have up to 50 meV left. The size correction (after Kumagai and Oba) uses a static permittivity of 16 to 84 by axis.", "The remaining notes are on the crystal's structure and ground state.", "The ground state's two gaps alone don't show whether spin–orbit coupling has inverted the bands.", "Without spin–orbit coupling, the gap in r²SCAN+rVV10 of a compound of Pb, Bi or Po can be far wider than the real one, as it is in PbTe and Bi₂Te₃.", "With spin–orbit coupling a gap in r²SCAN+rVV10 is usually too narrow, unless the bands are inverted, so it needn't be nearer the real one than the gap without."], "caution": "Some of these results are doubtful; see the notes after them.", "structure": {"cell": {"a": 4.256, "c": 30.538}, "sites": [["Bi", "6c", 0, 0, 0.3901], ["Te", "6c", 0, 0, 0.2185], ["S", "3a", 0, 0, 0]], "relaxed_in": "r²SCAN+rVV10", "starting_structure": "a measured one from the Crystallography Open Database"}, "values": {"host_band_gap_eV": 0.65}, "ground_state": {"method": "r²SCAN+rVV10", "program": "our DFT code", "energy_above_hull_meV_per_atom": 0, "magnetic_order": "none"}, "notes_on_the_results": {"notes": ["VASP then ran DD-RSH-CAM on three of the defect's structures and on the perfect cell, with the atoms held. Those are the states that were stable in r²SCAN or might become so, and the hybrid hasn't tested any other charge. The valence-band top is the perfect cell's highest level, moved by r²SCAN's step from its k-point to the true top, and the gap of 0.7 eV is DD-RSH-CAM's by our DFT code. These values leave out spin–orbit coupling, which narrows the ground state's gap by 0.41 eV. DD-RSH-CAM's share of exact exchange falls from 100% at short range to 6% at long range, which is the inverse of the crystal's electronic permittivity, and is half way between at 0.4 Å.", "As the Fermi level rises through the gap, the defect's charge seems to go from +2 to +1, then 0. (+2/+1) isn't settled: at a charge of +1, not every starting structure settled in the search for a distortion that traps its electron. (+1/0) isn't settled: at a charge of +1, not every starting structure settled in the search for a distortion that traps its electron. It isn't known whether the defect can turn negative.", "Counting from the valence-band top, the study from r²SCAN+rVV10's energies, in HSE06's gap of 0.8 eV, has (+2/0) at 0.58 eV. That puts (+2/0) 0.20 eV below HSE06's conduction-band bottom.", "At a charge of +2, its 3 nearest Bi (at first 3.03 Å away) move about 0.2 Å outwards.", "These further numbers aren't settled. By DD-RSH-CAM's own states, at +2, +1 and 0, the metastable (+1/0) lies 0.16 eV below the conduction-band bottom, and (+2/+1) lies 0.21 eV inside the conduction band.", "The remaining notes are on the crystal's structure and ground state.", "Learned potentials relaxed some other structures of this formula and put them higher, and DFT didn't calculate them, so one may still be lower."]}, "run_times": {"this_property": ["Our DFT code, r²SCAN DFPT permittivity and Born charges with their ground state (5 atoms, 338 k-points, further k-points of its own for the field's response): 23 s on 16 vCPUs (AMD EPYC).", "Our DFT code, RPA@r²SCAN dielectric matrix at one q-point with its ground state (5 atoms, 4 k-points, 666 empty bands, 150 eV screening cutoff): 8 s on 16 vCPUs (AMD EPYC).", "Our DFT code, DD-RSH-CAM single point (5 atoms, 100 k-points): 17 s on 16 vCPUs (AMD EPYC).", "Our DFT code, DD-RSH-CAM's screened stand-in single point with band energies (5 atoms, 100 k-points, bands at 3 k-points): 55 s on 16 vCPUs (AMD EPYC).", "Our DFT code, r²SCAN single point, 2 runs (5 atoms): 3 s (64 k-points) and 5 s (338 k-points) on 4 vCPUs (AMD EPYC).", "Our DFT code, r²SCAN single point with band energies, 3 runs (5 atoms): from 3 s (169 k-points, bands at 3 k-points) to 6 s (169 k-points, bands at 88 k-points) on 4 vCPUs, summing to 14 s.", "Our DFT code, HSE06 single point with band energies (5 atoms, 100 k-points, bands at 3 k-points): 28 s on 16 vCPUs (AMD EPYC).", "Our DFT code, r²SCAN DFPT Γ-point phonons, permittivity and Born charges with their ground state (5 atoms, 338 k-points, further k-points of its own for the field's response): 2.3 min on 4 vCPUs (Intel Xeon 6975P-C).", "pydefect, finite-size charge corrections, 8 runs: 2 s each on 4 vCPUs (Intel Xeon), summing to 16 s.", "Its runs, timed or not, include those on the perfect crystal, and the semilocal search for the defect's structures."]}}